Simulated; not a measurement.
{"material": "amorphous SiO₂/largely crystalline HfO₂ with an oxide layer of W, at 10.9×10¹⁴ cations/cm²", "family": "thinner and thicker dipole layers between amorphous silica and largely crystalline hafnia", "design": {"dopant": "W", "codopant": null, "share": 50, "cations": 12}, "added_cations_1e14_per_cm2": {"W": 10.88}, "method": "Learned potentials made this structure. NEP89 quenched the two films, and PET-MAD relaxed them, and then, with every mass set to 25 u, melted the middle of the stack at 5000 K, held it at 3200 K for 4.5 ps, cooled it to 1400 K in 9 ps and then to 100 K, and relaxed it. r²SCAN at 500 eV (PAW, Γ point, dipole correction) then relaxed it for up to 12 steps, towards 0.12 eV/Å. Atoms tagged 0 stayed where the potentials put them, and those tagged 2 moved as one body. The undoped stacks' and crystalline oxides' values were calculated beforehand in the DFT code, with the same PAW files. A threshold shift is the vacuum step of a blank, which is the same stack with a layer of HfO₂, less this stack's. Each film's order is measured by the strongest Bragg peak of its outermost 12 cations, which is 1 in a perfect crystal. With only that many atoms, even a glass has a sizeable peak by chance. They are mostly atoms that are held during the melt, so either film can be less ordered nearer the layer. A cell counts only if a chain of bonds to oxygen joins the silica to the hafnia. By our own rule, a bond is within 1.25 times the sum of two covalent radii, or 3.1 Å for Ag, Cd, Hg, Tl, Pb, Bi and Po. This test wasn't applied to the blank's cells, or to those of the check against measurements. The blank's layer has as many cations as this one. What HSE06 adds to the blank is taken from a blank with eight.", "check_against_measurements": "At this dose the method failed its check. With La, Al and Y, mean shifts from the blank were 0.37 V off, where predicting no shift gives 0.29, though the three came out in the measured order. From the stack with no layer, which wasn't the check's zero, they were 0.20 V off. The measured values were interpolated or scaled from other doses, and the other elements and quantities are unchecked at this one. No measured shift was compared for W.", "limits": "There is no silicon channel, gate metal or fixed charge, and the layer was put at the interface by hand. The potentials have no explicit long-range electrostatics. PET-MAD's energies favour large dipoles more than r²SCAN's do, so it probably exaggerates differences between layers. The slab's free faces can set its gap. The melt's height is fixed by an assumed volume for each oxide, which the added thickness mostly repeats.", "zero_of_the_shifts": "The blank only adds HfO₂ to HfO₂, which should shift nothing, yet its vacuum step lies 0.41 ± 0.05 V from that of the stack with no layer, for an unknown cause. So the zero of these shifts is unsure by about that much, and those from the blank were mostly more negative than the measured ones. This layer's mean shift is negative from the blank and positive from the stack with no layer, so the calculation doesn't show which way it moves a threshold.", "threshold_shift_of_all_cells_V": {"mean": -0.392, "standard_error": 0.086, "cells": 108, "mean_from_the_stack_with_no_layer": 0.01}, "r2SCAN": {"vacuum_step_hafnia_less_silica_eV": -0.939, "slab_gap_eV": 2.709, "highest_filled_state_shares": {"Si": 0.0, "O": 0.95, "Hf": 0.05, "W": 0.0}, "lowest_empty_state_shares": {"Si": 0.01, "O": 0.38, "Hf": 0.04, "W": 0.57}, "threshold_shift_V": -0.49, "largest_force_left_eV_per_angstrom": 0.296, "dopants": {"W": {"effective_coordination_number": 4.44, "oxygen_bond_angstrom": 1.829, "share_of_its_oxygens_on_Si": 0.2, "share_of_its_oxygens_on_Hf": 0.43}}, "strongest_Bragg_peak_of_the_outermost": {"Hf": 1.0, "Si": 0.51}, "fewest_bonds_to_cut_to_part_the_films": 6, "Si_O_Si_bridges": 43, "oxygens_on_one_Si": 10, "O_O_bonds": 0}, "structure_from_the_learned_potentials": {"cell_angstrom": [10.5, 10.5, 33.0], "elements": "Si Si O O O Si O Si Si O O Si O O Si O O O O O O Si O O Si Si Si Si O O O Si O O O O Si O Si O O O O O Si O O O Si O O Si O Si O O Si O O O Si O Si O O O O O Si O Si O O O O Hf O Hf O Hf O O Hf O Hf Hf O O Hf O O O Hf O Hf O Hf O O O Hf O Hf O Hf Hf O Hf O O O O O O O O O O O O Hf O O O O Hf Hf O O Hf O O O Hf Hf Hf O Hf O O Hf O O O O O W O O O O O W O W O W O O O O O W O O O W O O O O O W O W O O W O O O O W W O O O W O O O O", "tags": "011011000100011110110110101111011001110111111100100100111010000011000100212111112222122221121212211111221112212111212121221212121222212221112211111111111111111111111111111111111111111111111111", "positions_angstrom": [[5.265, 9.789, 6.348], [7.434, 5.838, 9.366], [1.43, 5.881, 13.714], [4.364, 3.748, 6.753], [8.521, 5.391, 10.496], [0.058, 5.74, 12.894], [2.082, 4.79, 7.404], [4.171, 7.804, 8.362], [0.012, 1.104, 7.075], [2.876, 9.281, 11.974], [4.382, 6.175, 8.081], [0.307, 8.926, 6.084], [2.952, 1.602, 7.558], [8.91, 0.804, 11.905], [10.469, 8.05, 11.043], [4.727, 10.25, 14.931], [7.938, 2.86, 13.048], [5.263, 8.869, 7.726], [9.339, 2.901, 10.661], [1.428, 7.615, 10.484], [6.665, 4.502, 8.874], [2.93, 7.985, 10.976], [1.784, 2.934, 9.283], [0.81, 10.486, 6.187], [10.35, 0.307, 12.47], [8.231, 9.89, 6.32], [2.167, 6.204, 15.109], [5.117, 5.927, 11.152], [7.876, 0.726, 14.675], [1.259, 1.093, 12.256], [0.596, 0.721, 8.573], [7.373, 2.234, 14.434], [9.409, 5.265, 13.951], [3.448, 6.298, 5.712], [4.139, 8.991, 5.422], [5.295, 7.827, 17.324], [2.69, 0.418, 11.806], [6.838, 2.372, 10.737], [2.056, 1.378, 8.891], [10.035, 7.118, 12.272], [9.35, 8.127, 9.9], [10.045, 4.803, 16.547], [6.203, 6.646, 10.119], [8.617, 8.381, 14.316], [9.807, 4.404, 10.393], [3.773, 1.092, 12.843], [1.498, 8.148, 5.293], [10.365, 4.466, 8.88], [8.211, 2.231, 11.582], [6.758, 9.815, 5.662], [2.825, 8.132, 7.503], [5.947, 3.372, 9.804], [8.307, 6.558, 8.173], [2.994, 7.885, 5.896], [3.926, 8.433, 9.798], [2.809, 0.713, 10.187], [4.416, 1.232, 14.338], [8.932, 0.849, 6.712], [0.126, 9.49, 11.646], [9.318, 9.075, 5.394], [3.603, 5.219, 6.973], [0.397, 2.699, 6.965], [4.455, 2.186, 7.36], [5.073, 0.924, 6.523], [5.026, 4.33, 10.778], [0.297, 4.756, 11.632], [5.297, 2.321, 8.759], [10.45, 8.149, 7.502], [1.056, 3.74, 8.073], [3.614, 6.549, 11.326], [9.045, 8.014, 8.331], [8.076, 9.159, 7.754], [2.007, 5.613, 27.648], [9.453, 7.395, 21.018], [9.003, 5.613, 27.644], [7.03, 8.327, 23.468], [7.561, 0.6, 21.968], [3.92, 5.648, 23.518], [0.399, 8.419, 22.963], [7.586, 1.306, 23.769], [8.996, 2.804, 27.704], [2.002, 0.362, 27.654], [0.254, 1.654, 27.282], [0.258, 0.401, 25.698], [8.082, 4.074, 20.345], [9.009, 9.492, 26.184], [9.008, 0.364, 27.655], [0.253, 3.127, 25.895], [3.755, 6.903, 27.28], [3.737, 4.852, 21.631], [5.405, 4.355, 24.094], [5.504, 8.053, 27.707], [7.261, 5.109, 23.403], [5.5, 0.362, 27.64], [0.383, 6.126, 20.052], [7.262, 0.396, 25.698], [2.006, 4.24, 26.176], [7.191, 3.158, 22.506], [2.188, 6.976, 23.874], [3.834, 2.152, 21.899], [5.887, 1.9, 21.425], [5.869, 6.7, 23.532], [9.0, 4.238, 26.178], [7.241, 5.649, 25.698], [10.488, 6.387, 23.698], [3.533, 0.818, 23.498], [5.516, 1.414, 23.475], [5.498, 4.242, 26.18], [2.007, 2.805, 27.705], [8.571, 6.95, 23.711], [2.005, 8.055, 27.706], [3.192, 9.898, 22.038], [2.084, 9.713, 24.105], [5.58, 9.447, 24.123], [7.259, 8.373, 25.895], [1.638, 1.624, 23.528], [5.5, 5.611, 27.658], [8.742, 9.795, 24.056], [3.743, 0.394, 25.693], [1.925, 4.379, 24.017], [5.505, 9.484, 26.177], [5.497, 2.803, 27.705], [10.113, 9.289, 16.524], [3.756, 8.369, 25.887], [4.931, 5.97, 19.13], [3.75, 1.653, 27.274], [0.457, 3.287, 22.98], [3.752, 3.117, 25.879], [1.694, 7.636, 20.979], [7.254, 6.902, 27.282], [0.258, 8.373, 25.885], [0.259, 5.65, 25.693], [7.247, 3.123, 25.885], [0.147, 0.07, 23.537], [0.258, 6.906, 27.276], [2.006, 9.491, 26.178], [3.759, 5.646, 25.696], [3.442, 6.597, 20.257], [0.959, 2.353, 16.625], [7.301, 7.302, 18.854], [7.25, 1.656, 27.276], [9.01, 8.053, 27.707], [6.839, 4.97, 14.534], [2.997, 1.195, 19.61], [4.719, 10.359, 17.522], [7.518, 2.121, 19.942], [2.476, 3.087, 16.592], [3.845, 8.568, 19.634], [8.08, 3.095, 15.654], [7.788, 6.182, 16.556], [9.265, 4.488, 24.005], [9.55, 1.839, 23.724], [2.281, 8.369, 22.589], [5.697, 6.268, 12.62], [8.154, 8.206, 20.136], [7.028, 4.542, 18.531], [0.974, 8.171, 17.582], [9.554, 2.857, 21.269], [5.765, 2.124, 14.356], [10.066, 1.388, 18.994], [7.422, 5.523, 21.47], [3.635, 6.779, 14.864], [5.67, 9.034, 16.069], [4.24, 4.378, 13.932], [5.939, 7.815, 14.835], [1.944, 6.944, 18.539], [5.22, 5.712, 14.331], [3.035, 3.242, 18.27], [10.083, 7.772, 18.691], [3.428, 2.004, 15.425], [2.198, 4.966, 19.855], [3.86, 7.328, 22.157], [9.166, 1.181, 20.421], [1.606, 2.967, 21.28], [8.977, 9.768, 15.211], [8.474, 9.898, 19.679], [6.957, 8.435, 21.438], [8.631, 4.891, 15.587], [1.945, 9.561, 17.945], [5.264, 5.354, 16.433], [10.265, 0.042, 14.073], [2.258, 4.792, 15.964], [4.05, 10.297, 19.185], [6.198, 5.948, 17.838], [1.293, 7.305, 15.936], [9.57, 4.911, 19.406], [0.322, 5.358, 22.024], [3.145, 3.296, 20.407], [10.33, 0.297, 21.564], [7.347, 9.534, 16.431], [5.432, 0.246, 20.198], [4.985, 3.196, 20.077]]}, "structure_after_r2SCAN": {"cell_angstrom": [10.5, 10.5, 33.0], "elements": "Si Si O O O Si O Si Si O O Si O O Si O O O O O O Si O O Si Si Si Si O O O Si O O O O Si O Si O O O O O Si O O O Si O O Si O Si O O Si O O O Si O Si O O O O O Si O Si O O O O Hf O Hf O Hf O O Hf O Hf Hf O O Hf O O O Hf O Hf O Hf O O O Hf O Hf O Hf Hf O Hf O O O O O O O O O O O O Hf O O O O Hf Hf O O Hf O O O Hf Hf Hf O Hf O O Hf O O O O O W O O O O O W O W O W O O O O O W O O O W O O O O O W O W O O W O O O O W W O O O W O O O O", "tags": "011011000100011110110110101111011001110111111100100100111010000011000100212111112222122221121212211111221112212111212121221212121222212221112211111111111111111111111111111111111111111111111111", "positions_angstrom": [[5.265, 9.789, 6.348], [7.428, 5.839, 9.354], [1.39, 6.029, 13.645], [4.364, 3.748, 6.753], [8.491, 5.382, 10.494], [-0.007, 5.885, 12.877], [2.082, 4.79, 7.404], [4.171, 7.804, 8.362], [0.012, 1.104, 7.075], [2.87, 9.212, 11.979], [4.382, 6.175, 8.081], [0.307, 8.926, 6.084], [2.952, 1.602, 7.558], [8.989, 0.803, 11.971], [10.498, 8.101, 10.995], [4.712, 10.14, 14.965], [7.931, 2.78, 13.093], [5.263, 8.869, 7.726], [9.435, 2.944, 10.783], [1.43, 7.547, 10.476], [6.665, 4.502, 8.874], [2.928, 7.928, 10.972], [1.791, 2.935, 9.277], [0.81, 10.486, 6.187], [10.411, 0.198, 12.476], [8.231, 9.89, 6.32], [2.172, 6.2, 15.029], [5.133, 5.9, 11.12], [8.053, 0.654, 14.763], [1.33, 1.006, 12.44], [0.596, 0.721, 8.573], [7.445, 2.116, 14.495], [9.361, 5.305, 13.888], [3.448, 6.298, 5.712], [4.139, 8.991, 5.422], [5.244, 7.563, 17.249], [2.716, 0.355, 11.83], [6.942, 2.378, 10.705], [2.056, 1.378, 8.891], [10.014, 7.314, 12.31], [9.338, 8.091, 9.894], [10.041, 4.884, 16.476], [6.192, 6.651, 10.082], [8.558, 8.109, 14.52], [9.816, 4.45, 10.403], [3.9, 0.972, 12.788], [1.498, 8.148, 5.293], [10.365, 4.466, 8.88], [8.278, 2.216, 11.621], [6.758, 9.815, 5.662], [2.825, 8.132, 7.503], [5.99, 3.35, 9.803], [8.307, 6.558, 8.173], [2.994, 7.885, 5.896], [3.915, 8.416, 9.798], [2.765, 0.708, 10.215], [4.464, 1.108, 14.316], [8.932, 0.849, 6.712], [0.227, 9.622, 11.342], [9.318, 9.075, 5.394], [3.603, 5.219, 6.973], [0.397, 2.699, 6.965], [4.455, 2.186, 7.36], [5.073, 0.924, 6.523], [5.061, 4.296, 10.776], [0.29, 4.947, 11.589], [5.297, 2.321, 8.759], [10.45, 8.149, 7.502], [1.056, 3.74, 8.073], [3.628, 6.499, 11.299], [9.045, 8.014, 8.331], [8.076, 9.159, 7.754], [1.583, 5.224, 27.627], [9.155, 7.053, 20.878], [8.578, 5.223, 27.624], [6.657, 7.946, 23.517], [7.137, 0.246, 21.935], [3.608, 5.378, 23.503], [0.01, 8.019, 22.861], [7.167, 0.924, 23.746], [8.572, 2.414, 27.683], [1.577, -0.027, 27.633], [-0.17, 1.265, 27.261], [-0.166, 0.011, 25.678], [7.712, 3.714, 20.257], [8.585, 9.102, 26.164], [8.583, -0.026, 27.635], [-0.171, 2.738, 25.875], [3.331, 6.513, 27.26], [3.362, 4.604, 21.687], [5.01, 3.991, 24.078], [5.08, 7.663, 27.687], [6.887, 4.713, 23.368], [5.076, -0.027, 27.62], [0.083, 5.629, 20.034], [6.838, 0.006, 25.677], [1.581, 3.851, 26.156], [6.789, 2.777, 22.541], [1.778, 6.586, 23.803], [3.4, 1.776, 21.874], [5.463, 1.581, 21.423], [5.503, 6.319, 23.503], [8.576, 3.848, 26.158], [6.816, 5.26, 25.677], [10.136, 5.958, 23.68], [3.112, 0.419, 23.458], [5.087, 1.026, 23.438], [5.074, 3.853, 26.16], [1.583, 2.415, 27.684], [8.207, 6.556, 23.679], [1.581, 7.665, 27.685], [2.67, 9.576, 21.922], [1.699, 9.297, 24.068], [5.164, 9.054, 24.103], [6.835, 7.984, 25.875], [1.228, 1.226, 23.502], [5.076, 5.221, 27.638], [8.335, 9.396, 24.029], [3.318, 0.004, 25.672], [1.354, 4.02, 24.022], [5.081, 9.095, 26.156], [5.073, 2.413, 27.684], [10.1, 9.153, 16.604], [3.332, 7.98, 25.867], [4.623, 5.633, 18.989], [3.326, 1.264, 27.253], [0.038, 2.884, 22.97], [3.328, 2.728, 25.859], [1.402, 7.176, 20.874], [6.83, 6.513, 27.261], [-0.166, 7.984, 25.865], [-0.165, 5.261, 25.672], [6.823, 2.733, 25.865], [-0.256, -0.33, 23.509], [-0.167, 6.517, 27.255], [1.582, 9.101, 26.158], [3.335, 5.257, 25.676], [3.205, 6.141, 20.281], [0.758, 2.296, 16.134], [7.032, 6.881, 18.886], [6.826, 1.267, 27.256], [8.586, 7.663, 27.687], [6.835, 4.874, 14.445], [2.582, 1.023, 19.542], [4.379, 9.958, 17.578], [7.078, 1.767, 19.925], [2.297, 2.983, 16.301], [3.714, 8.179, 19.661], [8.103, 3.068, 15.675], [7.62, 5.965, 16.586], [8.861, 4.095, 23.978], [9.137, 1.429, 23.706], [1.878, 7.986, 22.497], [5.742, 6.234, 12.572], [7.748, 7.834, 20.201], [6.716, 4.186, 18.431], [0.952, 7.857, 17.667], [9.118, 2.474, 21.243], [5.84, 1.954, 14.422], [9.616, 1.04, 18.971], [7.074, 5.139, 21.424], [3.666, 6.693, 14.731], [5.612, 8.839, 16.045], [4.263, 4.242, 13.723], [5.962, 7.712, 14.776], [2.031, 6.666, 18.414], [5.202, 5.565, 14.228], [2.732, 2.96, 17.99], [10.019, 7.218, 18.523], [3.394, 1.909, 15.265], [1.896, 4.571, 19.759], [3.526, 7.087, 22.175], [8.732, 0.81, 20.405], [1.186, 2.665, 21.266], [8.989, 9.562, 15.273], [8.1, 9.491, 19.666], [6.554, 8.042, 21.498], [8.599, 4.864, 15.548], [1.715, 9.308, 18.374], [5.112, 5.102, 16.273], [10.263, -0.396, 13.978], [2.222, 4.746, 15.78], [3.596, 9.883, 19.169], [5.941, 5.644, 17.77], [1.392, 7.313, 15.924], [9.247, 4.472, 19.342], [-0.112, 4.973, 21.959], [2.713, 2.742, 20.31], [9.904, -0.07, 21.541], [7.259, 9.415, 16.432], [4.898, -0.02, 20.23], [4.56, 2.945, 20.107]]}, "notes_on_the_results": {"note": "This is one small cell. Its step scatters from cell to cell by 0.6 to 1.2 V, depending on the layer, so only the mean of many is a prediction. A state's shares are as the DFT code divides it among the atoms, and another division would give other shares. In 25 of the 108 cells in the mean, cutting 3 bonds or fewer would part the two films. The other 83 have a mean shift of −0.36 ± 0.10 V."}, "run_times": ["melt and quench of 2 cells with the learned potential PET-MAD, 64 runs (192 atoms): 2,823 to 6,207 s each on 4 vCPUs (AMD EPYC, Intel Xeon).", "r²SCAN relaxation, 128 runs (192 atoms): 179 to 1,510 s each on 16 vCPUs (AMD EPYC, Intel Xeon).", "HSE06 single point, 4 runs (192 atoms): 663 to 1,367 s each on 16 vCPUs (AMD EPYC, Intel Xeon)."]}